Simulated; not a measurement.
{"formula": "EuHfSi2O7", "space_group": "C2", "property": "Bader charges", "method": {"name": "r²SCAN, with Bader's analysis of the density", "program": "our DFT code", "known_error": "In our tests on over 100 crystals, our DFT code's and VASP's mean charges of an element differed by 0.01 e in the median, and by about 0.3 e at most, in perchlorates, where our DFT code's match a calculation with all the electrons."}, "notes": ["Sites are numbered by element in the order of the structure's list, and are given only where an element's atoms differ by 0.05 e or more.", "A Bader charge is not an oxidation state: in a salt it's usually smaller, and in an alloy it also counts how the atoms share the space.", "Our own script averages the atoms' charges, and gives any maximum of the density on a bond between two like atoms of a non-metal or metalloid to those atoms.", "The values leave out spin–orbit coupling.", "The remaining notes are on the crystal's structure and ground state.", "r²SCAN can make the volume of a compound of divalent Eu 5% too small.", "r²SCAN puts europium's filled 4f states too high, so the real gap may be much wider than r²SCAN's.", "With spin–orbit coupling a gap in r²SCAN is usually too narrow, so it needn't be nearer the real one than the gap without.", "r²SCAN can choose the wrong magnetic order, or give one to a crystal that really has none."], "caution": "The crystal's structure or ground state is in some doubt; see the notes after the results.", "structure": {"cell": {"a": 7.002, "b": 8.703, "c": 4.682, "beta": 100.27}, "sites": [["Eu", "2a", 0, 0, 0], ["Hf", "2a", 0, 0.5998, 0], ["Si", "4c", 0.2098, 0.2755, 0.4249], ["O", "2b", 0, 0.2112, 0.5], ["O", "4c", 0.1352, 0.7802, 0.2765], ["O", "4c", 0.1756, 0.4364, 0.2453], ["O", "4c", 0.2223, 0.6424, 0.78]], "relaxed_in": "r²SCAN", "starting_structure": "a calculated one from the Open Quantum Materials Database"}, "values": {"mean_charges_e": {"Eu": 1.66, "Hf": 2.77, "Si": 3.32, "O": -1.58}, "charges_of_unlike_sites_e": {"O1": -1.7, "O2": -1.57, "O3": -1.57, "O4": -1.55}, "mean_basin_volumes_Å3": {"Eu": 18.0, "Hf": 10.3, "Si": 2.8, "O": 15.2}}, "ground_state": {"method": "r²SCAN", "program": "our DFT code", "energy_above_hull_meV_per_atom": 17, "magnetic_order": "ferromagnetic", "kind_of_order_is_decided_in_this_method": false}, "notes_on_the_results": {"notes": ["The remaining notes are on the crystal's structure and ground state.", "The magnetic order is undecided, since the lowest states are too close to rank with confidence.", "The gap depends on the order: in r²SCAN and on the same k-points, another state, with opposed spins and no net moment, has a gap that is 0.09 eV wider."]}, "run_times": {"this_property": ["Our DFT code, r²SCAN single point with Bader charges (11 atoms, 288 k-points, spin-polarised): 35 s on 16 vCPUs (Intel Xeon)."]}}